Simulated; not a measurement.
{"formula": "RbPrCr2O8", "space_group": "P-3m1", "property": "refractive index and optical absorption", "method": {"name": "r²SCAN by independent particles, moved to HSE06's gap, without excitons, local fields, phonons or spin–orbit coupling", "program": "our DFT code", "known_error": "We have no test with 4f electrons held in the core, and in our tests on 54 other crystals with direct gaps over 1.2 eV, it missed the refractive index measured below the gap by 3% on average."}, "notes": ["The 4f electrons of Pr are held in the core, so every transition from or to them is missing, and the real crystal can absorb light below these onsets.", "The chromate ion also absorbs light below this gap, by an excitation within the ion, so the gap is no edge of absorption. The onsets and the Abbe number are then too high, and the index too low.", "The onsets share the error of HSE06's gap. We have no test on chromates, and in our tests on 35 oxides of other early transition metals with wide gaps, HSE06 lay 1.0 eV above the measured edge of absorption on average.", "The remaining notes are on the crystal's structure and ground state.", "Pr is calculated as trivalent, with its 4f electrons held in the core, so their moment and levels are left out. Its PAW file is pslibrary's, regenerated with an added f projector that was set by agreement with VASP.", "Pr's filled 4f level can really lie above the anions' bands, and narrow the gap greatly.", "The gap in r²SCAN is usually too narrow, unless a real 4f level lies inside it."], "structure": {"cell": {"a": 5.841, "c": 7.961}, "sites": [["Rb", "1a", 0, 0, 0], ["Pr", "1b", 0, 0, 0.5], ["Cr", "2d", "1/3", "2/3", 0.2388], ["O", "2d", "1/3", "2/3", 0.0387], ["O", "6i", 0.1791, 0.8209, 0.3079]], "relaxed_in": "r²SCAN", "starting_structure": "a calculated one from the Alexandria database"}, "values": {"refractive_index_at_long_wavelengths": 1.86, "electronic_permittivity": 3.47, "refractive_index_at_589_nm": 1.93, "refractive_index_at_589_nm_by_polarisation": {"across c": 1.92, "along c": 1.95}, "birefringence_at_long_wavelengths": 0.04, "birefringence_at_589_nm": 0.036, "abbe_number": 17, "onset_of_direct_absorption_at_1_per_μm_eV": 4.17, "onset_above_band_gap_eV": 0.07, "onset_of_direct_absorption_at_10_per_μm_eV": 4.23, "direct_absorption_at_589_nm_per_μm": 0, "efficiency_of_an_ideal_solar_cell_0.5_μm_thick_by_direct_absorption_percent": 0.0}, "ground_state": {"method": "r²SCAN", "program": "our DFT code", "energy_above_hull_meV_per_atom": 12, "magnetic_order_without_4f_moments": "none"}, "notes_on_the_results": {"notes": ["Every transition is moved up by 1.09 eV, which makes the least direct gap 4.10 eV, as in HSE06. That is also its band gap.", "The transition across r²SCAN's least direct gap, at Γ, is forbidden or nearly so: its Kane energy 2|p|²/m is under 0.01 eV. The first transition at that point whose mean Kane energy is 1 eV or more lies 0.09 eV higher.", "The polarisations' onsets lie close together: their spread, from where one reaches 1 per μm to where all do, is 0.01 eV.", "Up to 11 eV, the mean ε₂, smoothed by 0.1 eV, has peaks of 6.6 at 4.6 eV, 4.1 at 6.3 eV, 5.0 at 7.6 eV and 3.0 at 9.4 eV."]}, "run_times": {"this_property": ["Our DFT code, HSE06 single point with band energies (12 atoms, 36 k-points, bands at 3 k-points): 25 s on 16 vCPUs (AMD EPYC).", "Our DFT code, r²SCAN single point with independent-particle optics (12 atoms, 100 k-points, 109 bands, k·p interpolation between the k-points): 78 s on 4 vCPUs (Intel Xeon).", "Our DFT code, r²SCAN single point with independent-particle optics (12 atoms, 100 k-points, 1 k-point for the optics, 37 empty bands): 24 s on 4 vCPUs (Intel Xeon).", "Together these used 13 vCPU-minutes."]}}